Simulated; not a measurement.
{"formula": "La2CoTiO6", "space_group": "P2_1/c", "property": "dielectric response", "method": {"name": "r²SCAN+U (U = 2.3 eV on Co and 1.4 eV on Ti) finite displacements for the vibrations and the Born charges, by forces and Berry phases, and HSE06 perturbation theory for the electronic permittivity, at 0 K, in its magnetic order", "program": "dft", "known_error": "In our tests of this method on magnetic insulators in which HSE06 gave a value, most of them with a U, the electronic permittivity was typically 5% from the measured one (12 crystals, whose mean errors reached 10%), and the static one typically 7% (15, many measured at room temperature, whose mean errors reached 21%)."}, "notes": ["The indices and the reflectance, at normal incidence, hold well below the gap and above the vibrations, and the polarisability is by Clausius and Mossotti's relation. A single permittivity is a mean over directions, and the single index and the reflectance follow from the mean electronic permittivity. The principal indices are listed lowest first, and the birefringence is their spread.", "Tensors have x along a and y in the plane of a and b, and a Born tensor is that of the atom at its site's listed position, with a row for each direction of the field. An element's sites are numbered in the structure's order.", "The listed frequencies are harmonic, at Γ and transverse, with each degenerate set given once. Stability away from Γ wasn't calculated.", "The remaining notes are on the crystal's structure and ground state.", "In our tests on oxides, the gap in r²SCAN with a U missed measured ones by 0.5 eV on average, and was about as often too wide as too narrow.", "r²SCAN+U can choose the wrong magnetic order, or give one to a crystal that really has none."], "caution": "Some of these results are doubtful; see the notes after them.", "structure": {"cell": {"a": 5.561, "b": 5.64, "c": 9.644, "beta": 125.1}, "sites": [["La", "4e", 0.2578, 0.0412, 0.7494], ["Co", "2a", 0, 0, 0], ["Ti", "2d", 0.5, 0, 0.5], ["O", "4e", 0.1771, 0.0213, 0.2587], ["O", "4e", 0.2614, 0.7025, 0.0418], ["O", "4e", 0.3445, 0.2192, 0.0452]], "relaxed_in": "r²SCAN+U (U = 2.3 eV on Co and 1.4 eV on Ti)", "starting_structure": "a calculated one from the Open Quantum Materials Database"}, "values": {"static_permittivity": 30.2, "electronic_permittivity": 4.88, "ionic_permittivity": 25.3, "refractive_index": 2.21, "principal_refractive_indices": [2.198, 2.212, 2.22], "birefringence": 0.022, "reflectance_below_the_gap": 0.142, "electronic_polarisability_Å3_per_formula_unit": 16.7, "static_permittivity_tensor": [[29.5, 0, -0.8], [0, 31.5, 0], [-0.8, 0, 29.6]], "electronic_permittivity_tensor": [[4.92, 0, -0.02], [0, 4.89, 0], [-0.02, 0, 4.83]], "born_charges_e": [{"site": "La", "mean": 4.31, "tensor": [[4.48, -0.3, -0.14], [-0.17, 4.29, -0.01], [0.12, 0.14, 4.16]]}, {"site": "Co", "mean": 2.36, "tensor": [[2.3, -0.12, 0.12], [-0.01, 2.42, -0.05], [-0.05, -0.06, 2.35]]}, {"site": "Ti", "mean": 5.51, "tensor": [[5.56, -0.07, 0.1], [-0.28, 5.47, -0.2], [-0.28, 0.02, 5.51]]}, {"site": "O1", "mean": -2.75, "tensor": [[-2.58, -0.24, -0.39], [-0.24, -2.21, 0.15], [-0.42, 0.15, -3.47]]}, {"site": "O2", "mean": -2.73, "tensor": [[-3.17, 0.54, 0.21], [0.56, -2.74, -0.09], [0.24, 0.02, -2.29]]}, {"site": "O3", "mean": -2.76, "tensor": [[-2.66, -0.58, 0.21], [-0.58, -3.28, 0.41], [0.23, 0.4, -2.33]]}], "infrared_active_frequencies_cm-1": [83, 104, 104, 154, 158, 160, 164, 165, 191, 230, 234, 242, 244, 249, 256, 284, 287, 288, 315, 330, 349, 359, 362, 365, 413, 440, 468, 486, 499, 508, 514, 527, 545], "permittivity_that_each_adds": [0.01, 0.06, 0.31, 3.88, 2.92, 3.21, 0.7, 0.57, 0.15, 1.09, 0.13, 1.34, 2.59, 0.72, 1.82, 0.02, 0.02, 0.44, 0.16, 0.05, 1.04, 0.99, 1.15, 0.93, 0.18, 0.01, 0.04, 0.0, 0.21, 0.06, 0.31, 0.2, 0.0], "other_optical_frequencies_cm-1": [94, 102, 128, 134, 143, 160, 168, 187, 191, 251, 288, 304, 346, 371, 420, 421, 425, 448, 448, 459, 499, 615, 679, 699], "highest_polar_longitudinal_frequency_cm-1": 677}, "measured": ["Measured: static permittivity 30 (complex perovskite, at microwave frequency)."], "ground_state": {"method": "r²SCAN+U", "program": "dft", "energy_above_hull_meV_per_atom": 0, "magnetic_order": "antiferromagnetic"}, "notes_on_the_results": {"notes": ["Perturbation theory here doesn't take r²SCAN with spin, so the electronic permittivity is HSE06's, on the same structure. The field's k-mesh was a little too coarse. So HSE06's response is corrected by half of the change that PBEsol+U shows from that mesh to a converged one, since HSE06's electronic permittivity changed by about that share in our tests. Uncorrected, the mean electronic permittivity is 4.85.", "Of the 25.3 that the ions add to the mean permittivity, 3.88 comes from the vibration at 154 cm⁻¹ (kinetic energy 37% La, 37% O and 18% Co), 3.21 from that at 160 cm⁻¹ (30% La, 30% O, 26% Co and 15% Ti) and 2.92 from that at 158 cm⁻¹ (30% Co, 29% O, 28% La and 13% Ti). The lowest vibration that adds 0.1 or more is at 104 cm⁻¹ (86% La), and adds 0.31. The polar vibrations' mean frequency, weighted by what each adds and taken over inverse squares, is 196 cm⁻¹.", "The lowest optical vibration's kinetic energy is 91% La, and the highest one's 100% O.", "The structure's symmetry forbids piezoelectricity.", "For comparison, the crystal was relaxed again and calculated wholly in PBEsol, with a U of 3.32 eV on Co. Its volume there is 2.2% smaller. That gives a mean electronic permittivity of 5.98 and a static one of 32.2, with the lowest vibration at 81 cm⁻¹. That relaxation, and any run in PBEsol with phonons or Berry phases, count in this record's times, but not in its values.", "The remaining notes are on the crystal's structure and ground state.", "Learned potentials relaxed some other structures of this formula and put them higher, and DFT didn't calculate them, so one may still be lower."]}, "run_times": {"this_property": ["r²SCAN+U finite-difference Γ-point phonons with their ground state (40 atoms, 16 k-points, spin-polarised): 2.2 h on 16 vCPUs (AMD EPYC).", "r²SCAN+U single point with Berry-phase polarisation, 31 runs (40 atoms, 36 k-points, spin-polarised): 5.9 to 10 min each on 16 vCPUs (AMD EPYC), summing to 3.5 h.", "HSE06 single point (40 atoms, 9 k-points, spin-polarised): 14 min on 16 vCPUs (AMD EPYC).", "HSE06 DFPT permittivity and Born charges with their ground state (40 atoms, 9 k-points, spin-polarised): 41 min on 32 vCPUs (AMD EPYC).", "PBEsol+U single point, 2 runs (40 atoms, 16 k-points, spin-polarised): 64 s to 1.8 min each on 4 vCPUs (AMD EPYC).", "PBEsol+U single point, 2 runs (40 atoms, 80 k-points, spin-polarised): 40 to 65 s each on 16 vCPUs (AMD EPYC).", "PBEsol+U search for the lowest filling of the orbitals (40 atoms, 9 k-points, spin-polarised, light settings): 4.7 min on 4 vCPUs (AMD EPYC).", "PBEsol+U single point with band energies, 7 runs (40 atoms, 80 k-points, spin-polarised): from 53 s (bands at 20 k-points) to 93 s (bands at 62 k-points) on 16 vCPUs (AMD EPYC), summing to 8.3 min.", "PBEsol+U DFPT permittivity and Born charges with their ground state (40 atoms, 9 k-points, spin-polarised): 4.8 min on 16 vCPUs (AMD EPYC).", "PBEsol+U DFPT permittivity and Born charges with their ground state (40 atoms, 32 k-points, 128-point k-mesh for the field's response in a reduced basis, spin-polarised): 12 min on 32 vCPUs (AMD EPYC).", "PBEsol+U relaxation (40 atoms, 16 k-points, spin-polarised, 6 steps): 69 s on 16 vCPUs (Intel Xeon).", "PBEsol+U DFPT Γ-point phonons, permittivity and Born charges with their ground state (40 atoms, 32 k-points, 128-point k-mesh for the field's response in a reduced basis, spin-polarised): 2.1 h on 32 vCPUs (AMD EPYC).", "Together these used 195 vCPU-hours."]}}